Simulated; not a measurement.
{"material": "Pm-3m LaB₆(111) on Fm-3m Ir(111)", "family": "joints between two conductors", "design": {"substrate": "Ir", "film": "LaB6", "fit": 1}, "method": "One abrupt interface between two stoichiometric slabs in vacuum, at 0 K, with the film strained to the substrate. Indices are on the axes of each space group's standard setting. Each crystal was relaxed beforehand in r²SCAN+rVV10 in VASP. The learned potential PET-MAD ranked its faces and endings, and with D3 chose the arrangement, and but for magnetic metals and some other magnets set the film's thinning and inner displacements and each slab's far face, which DFT holds as they are. r²SCAN+rVV10 in our DFT code (PAW, 480 eV, dipole correction) relaxed up to 6 Å on each side of the interface, and the same atoms of each slab alone, for up to three pairs of endings. The values are those of the pair with the highest work of separation less the cost of its two cuts, which is the potential's less what the bare slabs gain in DFT.", "check_against_measurements": {"summary": "The works were compared with published values for 30 pairs. The 6 pairs of solid elements, whose values rest on estimated surface energies, were 0.27 J/m² off (root mean square), but the 24 of a metal on a carbide, nitride or boride, mostly measured as liquid drops and then raised by 28% (the median by which the solid metals' calculated surface energies exceed their liquids' measured surface tensions), were 1.3 J/m² too high on average, and their differences hardly beat predicting none (1.15 against 1.26 J/m²). The work functions of 41 faces, nearly all of elements, were 0.31 eV off, and 0.11 eV too low on average. Works between other compounds, and the distance, are unchecked. About a fifth of the library was added after this comparison: most of its magnets, ordered alloys and semimetals, every crystal of over 24 atoms, and those with Pr, Nd or a noble gas.", "properties": {"work of separation": {"bar": "missed, with an error in a change of 1.18 J/m², against a bar of 0.45 and 1.44 for predicting no change", "least_change_taken_as_resolved": "1.45 J/m²"}, "contact potential": {"bar": "missed, with an error in a change of 0.41 eV, against a bar of 0.30 and 0.82 for predicting no change", "least_change_taken_as_resolved": "0.45 eV"}}}, "warnings": ["Nothing tests how far the two crystals would react in time, or whether this interface could be grown. Other faces, endings or oxygen contents can give very different values."], "substrate": {"formula": "Ir", "space_group": "Fm-3m", "lattice_lengths_A": [3.833, 3.833, 3.833], "face": "(111)", "cells_in_the_ending": 1, "outer_planes_before_relaxing": "Ir, Ir at 2.2 Å", "bare_work_function_eV": 5.63}, "film": {"formula": "LaB6", "space_group": "Pm-3m", "lattice_lengths_A": [4.148, 4.148, 4.148], "face": "(111)", "cells_in_the_ending": 1, "outer_planes_before_relaxing": "B₃, La at 0.5 Å, B₃ at 1.0 Å, B₃ at 2.4 Å", "on_the_relaxed_bare_face": "each element's outermost atom lies at a depth of 0.0 Å for B and 0.5 Å for La", "note": "The lattice lengths are the unstrained crystal's, and the bare levels the strained film's.", "bare_work_function_eV": 4.0}, "fit": "3 cells of LaB₆(111) on 13 of Ir(111), with [11-2] along [3-41], in 82.7 Å² and 183 atoms; the film is strained by −3.8% and −3.8% in the plane and +3.0% along its normal", "values": {"work_of_separation_J_per_m2": 3.45, "shortest_distance_across_A": 2.07, "contact_potential_eV": -1.63}, "standard_errors": {}, "definitions": {"work_of_separation_J_per_m2": "The energy to part the interface into two relaxed slabs, with the film still strained.", "shortest_distance_across_A": "The shortest distance between an atom of the substrate and one of the film.", "contact_potential_eV": "The film's work function less the substrate's, on the bare faces that join."}, "search": ["the learned potential PET-MAD, with D3's dispersion, relaxed 32 placings, and has a work of separation of 3.30 J/m² for this one", "LaB₆ ends, before relaxing and in one cell of its face, in B₃, La at 0.5 Å, B₃ at 1.0 Å, B₃ at 2.4 Å"], "other_endings": [], "bonding": "shortest distance across 2.07 Å (B–Ir, the film's atom first); contacts within 1.17 times their covalent radii and 0.7 Å of both atoms' shortest: B–Ir 21.8 per nm² at 2.07–2.37 Å, La–Ir 1.2 per nm² at 2.73 Å", "structure": {"cell_A": [[-2.71, 9.388, 0.0], [-6.775, -7.041, 0.0], [0.0, 0.0, 38.4]], "symbols": "Ir Ir Ir Ir Ir Ir Ir Ir Ir Ir Ir Ir Ir Ir Ir Ir Ir Ir Ir Ir Ir Ir Ir Ir Ir Ir Ir Ir Ir Ir Ir Ir Ir Ir Ir Ir Ir Ir Ir Ir Ir Ir Ir Ir Ir Ir Ir Ir Ir Ir Ir Ir Ir Ir Ir Ir Ir Ir Ir Ir Ir Ir Ir Ir Ir Ir Ir Ir Ir Ir Ir Ir Ir Ir Ir Ir Ir Ir B B B La B B B B B B La B B B B B B La B B B B B B La B B B B B B La B B B B B B La B B B B B B La B B B B B B La B B B B B B La B B B B B B La B B B B B B La B B B B B B La B B B B B B La B B B B B B La B B B B B B La B B B", "substrate_atoms": 78, "positions_from_the_learned_potential_A": [[-4.06, -3.91, 7.29], [-5.42, -3.13, 9.45], [-5.42, -4.69, 11.66], [-4.05, -3.92, 13.88], [-5.41, -3.16, 16.02], [-5.41, -4.66, 18.3], [-5.42, -1.57, 7.29], [-6.77, -0.78, 9.45], [-6.78, -2.35, 11.66], [-5.4, -1.57, 13.88], [-6.76, -0.75, 16.02], [-6.77, -2.35, 18.12], [-6.77, 0.78, 7.29], [-8.13, 1.56, 9.45], [-8.13, 0.0, 11.66], [-6.77, 0.8, 13.88], [-8.13, 1.56, 16.09], [-8.15, -0.09, 18.34], [-2.71, -1.57, 7.29], [-4.06, -0.78, 9.45], [-4.07, -2.35, 11.66], [-2.7, -1.56, 13.89], [-4.04, -0.78, 16.1], [-4.13, -2.28, 18.33], [-4.06, 0.78, 7.29], [-5.42, 1.56, 9.45], [-5.42, 0.0, 11.66], [-4.07, 0.79, 13.89], [-5.4, 1.59, 16.14], [-5.45, -0.0, 18.3], [-5.42, 3.13, 7.29], [-6.77, 3.91, 9.45], [-6.78, 2.35, 11.66], [-5.42, 3.13, 13.93], [-6.77, 3.88, 16.14], [-6.75, 2.33, 18.47], [-1.35, 0.78, 7.29], [-2.71, 1.56, 9.45], [-2.71, 0.0, 11.66], [-1.36, 0.78, 13.89], [-2.7, 1.57, 16.08], [-2.72, 0.06, 18.34], [-2.71, 3.13, 7.29], [-4.06, 3.91, 9.45], [-4.07, 2.35, 11.66], [-2.72, 3.13, 13.88], [-4.09, 3.93, 16.14], [-4.05, 2.38, 18.46], [-4.06, 5.48, 7.29], [-5.42, 6.26, 9.45], [-5.42, 4.69, 11.66], [-4.07, 5.47, 13.89], [-5.43, 6.26, 16.08], [-5.45, 4.7, 18.47], [-8.13, 3.13, 7.29], [-6.77, -5.48, 9.45], [0.0, 0.0, 11.66], [-8.12, 3.13, 13.89], [-6.79, -5.49, 16.1], [-9.43, 2.33, 18.34], [-6.77, -3.91, 7.29], [-1.35, 3.91, 9.45], [-1.36, 2.35, 11.66], [-6.79, -3.92, 13.88], [-1.39, 3.91, 16.02], [-1.27, 2.38, 18.33], [-8.13, -1.57, 7.29], [-2.71, 6.26, 9.45], [-2.71, 4.69, 11.66], [-8.13, -1.55, 13.88], [-2.72, 6.28, 16.1], [-2.69, 4.67, 18.3], [-2.71, 7.82, 7.29], [-1.35, -0.78, 9.45], [-4.07, 7.04, 11.66], [-2.71, 7.83, 13.89], [-1.36, -0.78, 16.11], [-4.11, 7.01, 18.34], [-6.31, 3.35, 31.11], [-0.71, -0.12, 31.1], [-6.52, -3.23, 31.11], [-2.25, 2.35, 30.66], [-7.63, 3.68, 30.27], [-6.54, -6.17, 30.27], [-6.14, -4.54, 30.27], [-6.82, -5.24, 28.79], [-5.19, -4.76, 28.8], [-8.3, 2.97, 28.79], [-6.77, -2.34, 28.29], [-1.29, 2.11, 27.76], [-2.95, 1.64, 27.77], [-2.53, 3.31, 27.76], [-3.21, 2.61, 26.32], [-1.56, 3.05, 26.32], [-2.0, 1.4, 26.31], [-5.87, -5.47, 25.81], [-4.45, 2.9, 25.27], [-7.45, -3.07, 25.28], [-1.64, 0.18, 25.28], [-6.38, 3.39, 23.84], [-0.66, -0.04, 23.85], [-6.47, -3.28, 23.85], [-2.26, 2.34, 23.17], [-7.61, 3.71, 22.79], [-6.54, -6.15, 22.82], [-6.11, -4.47, 22.79], [-6.86, -5.19, 21.4], [-5.17, -4.73, 21.28], [-8.32, 3.0, 21.36], [-6.77, -2.33, 20.88], [-1.36, 2.08, 20.38], [-2.99, 1.47, 20.14], [-2.63, 3.28, 20.04], [-2.24, -0.56, 31.11], [-6.13, -1.68, 31.1], [-5.16, 2.25, 31.11], [-7.67, 0.79, 30.66], [-3.57, -0.23, 30.27], [-5.19, -0.7, 30.27], [-4.78, 0.94, 30.27], [-5.47, 0.24, 28.79], [-3.83, 0.72, 28.8], [-4.24, -0.94, 28.79], [-5.42, 3.13, 28.29], [-6.71, 0.55, 27.76], [-8.37, 0.08, 27.77], [-7.95, 1.74, 27.76], [-8.63, 1.05, 26.32], [-6.98, 1.48, 26.32], [-7.43, -0.16, 26.31], [-4.52, 0.01, 25.81], [-3.09, 8.38, 25.28], [-6.1, 2.42, 25.28], [-7.07, -1.39, 25.28], [-2.33, -0.54, 23.85], [-6.1, -1.61, 23.85], [-5.15, 2.18, 23.85], [-7.68, 0.8, 23.18], [-3.59, -0.23, 22.82], [-5.26, -0.7, 22.79], [-4.82, 0.95, 22.79], [-5.51, 0.24, 21.29], [-3.85, 0.69, 21.36], [-4.26, -0.99, 21.4], [-5.42, 3.14, 21.08], [-6.69, 0.65, 20.03], [-8.36, 0.16, 20.38], [-8.08, 1.87, 20.14], [-7.66, -2.12, 31.11], [-4.78, 3.79, 31.1], [-3.81, 7.73, 31.11], [-3.61, -3.12, 30.66], [-2.21, 5.25, 30.27], [-3.83, 4.78, 30.27], [-3.43, 6.41, 30.27], [-4.11, 5.72, 28.79], [-2.48, 6.19, 28.8], [-2.88, 4.54, 28.79], [-1.35, -0.78, 28.29], [-5.36, 6.02, 27.76], [-4.3, -3.84, 27.77], [-3.88, -2.17, 27.76], [-4.56, -2.87, 26.32], [-2.91, -2.43, 26.32], [-6.07, 5.31, 26.31], [-3.16, 5.48, 25.81], [-5.8, -2.56, 25.28], [-2.03, -1.5, 25.28], [-5.7, 4.09, 25.27], [-7.74, -2.13, 23.85], [-4.72, 3.85, 23.85], [-3.77, 7.65, 23.85], [-3.59, -3.13, 23.17], [-2.18, 5.19, 22.79], [-3.82, 4.74, 22.79], [-3.41, 6.41, 22.82], [-4.08, 5.72, 21.36], [-2.42, 6.2, 21.4], [-2.87, 4.51, 21.28], [-1.35, -0.77, 21.0], [-5.19, 6.08, 20.14], [-4.23, -3.9, 20.04], [-3.82, -2.21, 20.37]], "relaxed_positions_A": [[-4.06, -3.91, 7.29], [-5.42, -3.13, 9.45], [-5.42, -4.69, 11.66], [-4.05, -3.92, 13.87], [-5.4, -3.15, 16.01], [-5.41, -4.69, 18.27], [-5.42, -1.57, 7.29], [-6.77, -0.78, 9.45], [-6.78, -2.35, 11.66], [-5.4, -1.56, 13.86], [-6.77, -0.76, 16.01], [-6.77, -2.35, 18.1], [-6.77, 0.78, 7.29], [-8.13, 1.56, 9.45], [-8.13, 0.0, 11.66], [-6.77, 0.8, 13.87], [-8.14, 1.55, 16.08], [-8.13, -0.11, 18.33], [-2.71, -1.57, 7.29], [-4.06, -0.78, 9.45], [-4.07, -2.35, 11.66], [-2.7, -1.56, 13.89], [-4.05, -0.78, 16.11], [-4.16, -2.3, 18.33], [-4.06, 0.78, 7.29], [-5.42, 1.56, 9.45], [-5.42, 0.0, 11.66], [-4.06, 0.79, 13.87], [-5.4, 1.58, 16.12], [-5.43, -0.0, 18.27], [-5.42, 3.13, 7.29], [-6.77, 3.91, 9.45], [-6.78, 2.35, 11.66], [-5.42, 3.13, 13.91], [-6.77, 3.89, 16.13], [-6.77, 2.3, 18.42], [-1.35, 0.78, 7.29], [-2.71, 1.56, 9.45], [-2.71, 0.0, 11.66], [-1.35, 0.78, 13.88], [-2.7, 1.57, 16.07], [-2.73, 0.05, 18.31], [-2.71, 3.13, 7.29], [-4.06, 3.91, 9.45], [-4.07, 2.35, 11.66], [-2.72, 3.13, 13.87], [-4.08, 3.92, 16.13], [-4.03, 2.38, 18.42], [-4.06, 5.48, 7.29], [-5.42, 6.26, 9.45], [-5.42, 4.69, 11.66], [-4.07, 5.47, 13.87], [-5.43, 6.27, 16.07], [-5.46, 4.71, 18.42], [-8.13, 3.13, 7.29], [-6.77, -5.48, 9.45], [0.0, 0.0, 11.66], [-8.12, 3.13, 13.87], [-6.78, -5.49, 16.1], [-9.44, 2.35, 18.32], [-6.77, -3.91, 7.29], [-1.35, 3.91, 9.45], [-1.36, 2.35, 11.66], [-6.78, -3.92, 13.86], [-1.38, 3.91, 16.02], [-1.27, 2.4, 18.33], [-8.13, -1.57, 7.29], [-2.71, 6.26, 9.45], [-2.71, 4.69, 11.66], [-8.13, -1.55, 13.86], [-2.71, 6.27, 16.11], [-2.72, 4.69, 18.27], [-2.71, 7.82, 7.29], [-1.35, -0.78, 9.45], [-4.07, 7.04, 11.66], [-2.71, 7.83, 13.89], [-1.35, -0.78, 16.12], [-4.1, 7.0, 18.32], [-6.32, 3.35, 31.14], [-0.72, -0.12, 31.13], [-6.53, -3.23, 31.13], [-2.26, 2.35, 30.69], [-7.64, 3.68, 30.29], [-6.55, -6.18, 30.29], [-6.15, -4.54, 30.3], [-6.83, -5.24, 28.82], [-5.19, -4.76, 28.82], [-8.31, 2.97, 28.82], [-6.78, -2.35, 28.32], [-1.3, 2.11, 27.79], [-2.95, 1.64, 27.79], [-2.53, 3.31, 27.79], [-3.21, 2.61, 26.34], [-1.56, 3.05, 26.34], [-2.01, 1.4, 26.34], [-5.88, -5.47, 25.84], [-4.45, 2.89, 25.3], [-7.46, -3.08, 25.3], [-1.65, 0.18, 25.29], [-6.39, 3.38, 23.86], [-0.66, -0.04, 23.86], [-6.49, -3.29, 23.87], [-2.26, 2.33, 23.26], [-7.6, 3.72, 22.79], [-6.54, -6.16, 22.81], [-6.12, -4.46, 22.79], [-6.87, -5.19, 21.39], [-5.17, -4.71, 21.27], [-8.32, 3.0, 21.36], [-6.78, -2.34, 20.83], [-1.38, 2.05, 20.37], [-3.0, 1.49, 20.17], [-2.63, 3.26, 20.03], [-2.25, -0.56, 31.14], [-6.14, -1.68, 31.13], [-5.17, 2.25, 31.13], [-7.68, 0.79, 30.69], [-3.58, -0.23, 30.29], [-5.19, -0.7, 30.29], [-4.79, 0.93, 30.3], [-5.48, 0.24, 28.82], [-3.84, 0.72, 28.82], [-4.24, -0.94, 28.82], [-5.43, 3.13, 28.32], [-6.72, 0.54, 27.79], [-8.37, 0.08, 27.79], [-7.95, 1.74, 27.79], [-8.63, 1.04, 26.34], [-6.98, 1.48, 26.34], [-7.43, -0.17, 26.34], [-4.52, 0.01, 25.84], [-3.1, 8.38, 25.3], [-6.12, 2.41, 25.3], [-7.07, -1.39, 25.3], [-2.34, -0.54, 23.86], [-6.1, -1.62, 23.88], [-5.16, 2.17, 23.86], [-7.7, 0.8, 23.26], [-3.59, -0.23, 22.81], [-5.27, -0.71, 22.79], [-4.84, 0.95, 22.79], [-5.54, 0.24, 21.28], [-3.87, 0.7, 21.36], [-4.27, -1.0, 21.39], [-5.42, 3.13, 21.01], [-6.71, 0.66, 20.03], [-8.38, 0.17, 20.37], [-8.05, 1.86, 20.17], [-7.67, -2.13, 31.14], [-4.79, 3.79, 31.13], [-3.82, 7.73, 31.13], [-3.61, -3.13, 30.69], [-2.22, 5.25, 30.29], [-3.84, 4.78, 30.29], [-3.44, 6.41, 30.3], [-4.12, 5.71, 28.82], [-2.48, 6.19, 28.82], [-2.89, 4.53, 28.82], [-1.36, -0.78, 28.32], [-5.36, 6.02, 27.79], [-4.31, -3.84, 27.79], [-3.89, -2.17, 27.79], [-4.57, -2.87, 26.34], [-2.92, -2.43, 26.34], [-6.08, 5.31, 26.34], [-3.17, 5.48, 25.84], [-5.81, -2.57, 25.3], [-2.05, -1.51, 25.29], [-5.7, 4.1, 25.29], [-7.75, -2.12, 23.87], [-4.72, 3.85, 23.86], [-3.78, 7.64, 23.86], [-3.6, -3.12, 23.25], [-2.17, 5.19, 22.79], [-3.82, 4.73, 22.79], [-3.42, 6.4, 22.81], [-4.09, 5.7, 21.36], [-2.42, 6.2, 21.39], [-2.86, 4.49, 21.28], [-1.36, -0.78, 20.98], [-5.21, 6.06, 20.17], [-4.21, -3.9, 20.03], [-3.8, -2.22, 20.38]], "largest_force_eV_per_A": 0.035}, "run_times": ["structure search with the learned potential PET-MAD and D3 (183 atoms): 290 s on 16 vCPUs (Intel Xeon).", "r²SCAN+rVV10 relaxation of a slab in our DFT code, 3 runs (78 to 183 atoms): 72 to 648 s each on 16 vCPUs (Intel Xeon).", "r²SCAN+rVV10 single point of a slab in our DFT code (183 atoms): 178 s on 60 vCPUs (Intel Xeon).", "r²SCAN+rVV10 single point of a slab in our DFT code, 2 runs (78 to 105 atoms): 89 to 178 s each on 16 vCPUs (Intel Xeon)."]}